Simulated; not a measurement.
{"formula": "Sr3In8Ga3", "space_group": "Immm", "property": "relaxed structure and formation energy", "method": {"name": "r²SCAN", "program": "dft", "known_error": "On alloys and other crystals with few anions or none in our tests, it missed measured formation enthalpies by 0.05 eV per atom and volumes by 1.5% on average. Its competing phases and elements may have used any of our builds. Put on one zero, their energies agreed within 0.13 meV per atom in nine of ten, but about one magnetic run in fifty ended in another state."}, "notes": ["A learned potential took the relaxation's first steps, and DFT finished it. No distortion of lower symmetry was looked for, except any that an order of spins or orbitals brings, so the crystal may be unstable against one.", "The hull is built from a list of measured and predicted phases of these elements, in the same method. Most of those were relaxed by a learned potential and then loosely by DFT, which in a few left the potential's cell as it was.", "The states at the Fermi level are averaged over about 0.1 eV.", "A label such as Sr1 counts that element's sites, in the structure's order.", "The formation energy is relative to fcc Sr (ferromagnetic in r²SCAN, unlike the real metal; the moments lower that metal by about 8 meV per Sr atom), tetragonal In and α-Ga.", "Our list of phases has no other structure of this formula, so none was compared."], "values": {"formation_energy_eV_per_atom": -0.383, "energy_above_hull_meV_per_atom": 67, "cohesive_energy_eV_per_atom": 2.75, "band_gap_eV": 0.0, "states_at_fermi_level_per_eV_per_atom": 0.38, "unenhanced_sommerfeld_coefficient_mJ_per_K2_per_mol_of_atoms": 0.9, "density_g_per_cm3": 6.2, "volume_Å3_per_atom": 26.6, "magnetic_order": "none", "dimensions_of_bonding": 3, "is_polar": false, "nearest_neighbours_Å": {"In–Ga": 2.9, "In–In": 2.9, "Sr–Ga": 3.3, "Sr–In": 3.52}, "neighbours": {"Sr1": "12 In (8 at 3.55 and 4 at 3.64 Å)", "Sr2": "4 Ga (2 at 3.30 and 2 at 3.48 Å) and 10 In (4 at 3.52, 4 at 3.60 and 2 at 3.99 Å)", "In1": "3 In (2 at 2.98 and 1 at 3.00 Å), 3 Ga (2 at 3.08 and 1 at 3.09 Å) and 4 Sr (2 at 3.52, 1 at 3.64 and 1 at 3.99 Å) [1 more In at 3.72 Å]", "In2": "1 Ga at 2.90 Å, 4 In (1 at 2.90, 2 at 2.98 and 1 at 3.00 Å) and 4 Sr (2 at 3.55 and 2 at 3.60 Å)", "Ga1": "4 In at 3.09 Å, 4 Ga at 3.27 Å and 4 Sr at 3.48 Å [cuboctahedron]", "Ga2": "6 In (2 at 2.90 and 4 at 3.08 Å), 2 Ga at 3.27 Å and 2 Sr at 3.30 Å"}, "lowest_mixture_of_other_formulas": [{"formula": "SrIn4", "space_group": "I4/mmm", "share_of_atoms": 0.625, "formation_energy_eV_per_atom": -0.407, "structure_is_from": "the Materials Project"}, {"formula": "SrGa4", "space_group": "I4/mmm", "share_of_atoms": 0.268, "formation_energy_eV_per_atom": -0.479, "structure_is_from": "the Materials Project"}, {"formula": "SrIn2", "space_group": "P6_3/mmc", "share_of_atoms": 0.107, "formation_energy_eV_per_atom": -0.621, "structure_is_from": "the Materials Project"}], "energy_above_that_mixture_meV_per_atom": 67}, "structure": {"cell": {"a": 4.883, "b": 11.188, "c": 13.635}, "sites": [["Sr", "2a", 0, 0, 0], ["Sr", "4i", 0, 0, 0.3186], ["In", "8l", 0, 0.2797, 0.1365], ["In", "8l", 0, 0.3704, 0.3436], ["Ga", "2d", 0.5, 0, 0.5], ["Ga", "4h", 0, 0.195, 0.5]], "relaxed_in": "r²SCAN", "before_relaxation": {"source": "a calculated one from the Alexandria database", "space_group": "Immm", "cell": {"a": 4.86, "b": 11.386, "c": 13.86}, "sites": [["Sr", "2a", 0, 0, 0], ["Sr", "4i", 0, 0, 0.3179], ["In", "8l", 0, 0.2807, 0.1384], ["In", "8l", 0, 0.3714, 0.3447], ["Ga", "2d", 0.5, 0, 0.5], ["Ga", "4h", 0, 0.1951, 0.5]]}}, "notes_on_the_results": {"notes": ["No moments survive from a start with parallel spins."]}, "run_times": {"relaxation_and_ground_state": ["The learned potential PET-MAD, first guess at the structure, which DFT may not use (14 atoms): 17 s on 4 vCPUs (AMD EPYC).", "r²SCAN single point, 2 runs (14 atoms): 16 s (96 k-points, light settings) and 37 s (24 k-points, spin-polarised) on 4 vCPUs (Intel Xeon).", "r²SCAN single point, 2 runs (14 atoms): 8 s (96 k-points, spin-polarised, light settings) and 9 s (288 k-points) on 16 vCPUs (AMD EPYC).", "r²SCAN relaxation, 2 runs (14 atoms, 5 steps): 11 s (135 k-points) and 15 s (288 k-points) on 16 vCPUs (AMD EPYC).", "r²SCAN single point with band energies (14 atoms, 135 k-points, bands at 114 k-points): 15 s on 16 vCPUs (AMD EPYC).", "Together these used 20 vCPU-minutes."]}}